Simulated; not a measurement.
{"step": "SiH4* → SiH3* + H*", "covered_by": "O*, 9 in the cell, or 8.0 a nm²", "face": "Mo(110)", "about": "Part of a network of reactions for the thermal atomic layer deposition of Mo on itself. The slab was cut from the crystal at rev-vdW-DF2's lattice (a = 3.149 Å), and is 6.7 Å thick, with its lowest 50% of atoms held. In rev-vdW-DF2's tests of this slab with Cl, CO and an adatom, a finer k-mesh than the energies' moved an energy of adsorption by up to 0.03 eV (1.5%), a wider cell (where the site was the same) by 0.02 eV (0.8%), and more held layers by 0.02 eV (0.9%), where the percentages are of those energies' mean size. ", "method": "Plane-wave PAW DFT in our DFT code. rev-vdW-DF2 made the structures and vibrations, from starts that learned potentials proposed, and r²SCAN+rVV10, optB88-vdW and RPBE are single points on those structures. optB88-vdW is close kin to rev-vdW-DF2, so their agreement shows little. RPBE has no dispersion, so it binds large fragments too weakly, to the slab and to each other. A star marks what is adsorbed. Energies are electronic, with no zero-point energy unless they say so. PET-MAD ran with D3 dispersion. The slab is Mo64, with its lowest 32 atoms held, in a cell of 1.12 nm² by 22.5 Å, with a dipole correction. Its k-mesh is 2×2 shifted for structures and 3×3 for energies, which are extrapolated from a Gaussian smearing of 0.2 eV. Each energy had a search for lower electronic states. rev-vdW-DF2's also tested for a magnet, and the other methods have spin only where it found one. In a bond or a structure the slab's atoms are marked (s) and the layer's (l), and z is from the slab's highest atom under the layer alone. Atoms count as bonded within 1.22 times the sum of their covalent radii plus 0.1 Å, and hollows of different stacking aren't told apart. Wavenumbers are with the slab held still, so by the reduced mass the stretch of a bond to one of its atoms is too low, by up to about half where that atom is much the lighter. The layer is held still too, so the stretch of a heavy atom's bond to one of its light atoms can be several times too low. The layer's copies are spectators, and whatever the equation names is added to them. Every structure has that same count, which stay whole on the slab but are arranged anew, and its energy is taken against the layer alone, as its own search arranged it, which needn't be the lowest way. What is added can squeeze the spectators into the rest of a small cell, which can cost more than on a wide face at this coverage. Only a metal atom that is added, bare or in a complex, may bond to spectators, and not if one of its ligands is their like. Any other bond to one counts as another species, and so as another step. Whether such a layer would form, or last at a process's temperature, isn't tested here. Each reactant and product is at its lowest found, in a cell of its own with the whole layer. But SiH4* was sought by landing the free molecule, so a lower form may lie behind a barrier. A path may pass through such a form, and the values still count from the given one.", "the_layer_alone_in_rev-vdW-DF2": {"copies_by_their_bonds": {"O to 3 Mo": 9}}, "search": "The learned potential PET-MAD began 18 scans and 40 guesses with the bonds half made, tried tops in 32 further arrangements of the spectators, and refined the lowest. DFT tried 2 of its lowest paths, and a lower one may exist. Moves between sites, of the spectators too, are taken to be faster than the step.", "known_errors": ["Against 15 barriers of small molecules on Ru, Rh, Ir and NiAl, derived from measurements (three are those of functionals that match molecular beams, one of them RPBE), the mean absolute error was 0.41 eV (46% of the mean size) in rev-vdW-DF2, 0.50 (55%) in r²SCAN+rVV10, 0.35 (39%) in optB88-vdW and 0.16 (18%) in RPBE. On average rev-vdW-DF2 put the 7 from the gas 0.56 eV (77%) too low, the 5 splittings on the surface 0.29 eV (31%) too low and the 3 recombinations 0.28 eV (22%) too high. In rev-vdW-DF2, 29 differences between them of over 0.2 eV (0.87 on average) were 58% off, and 86% had the right sign. So rev-vdW-DF2 missed our pass mark (0.2 eV and 25%, with differences under 50% off and 85% right in sign). RPBE met it. Trends between faces are barely tested. No measured case had a halogen, a precursor or a large ligand, or was on Mo or a silicide.", "That check is of clean faces. Among spectators only two values were checked, water's binding among O on Ru and CO's barrier to burning among O on Rh (with 0.44 of a layer, against the measured 0.5), and the mean absolute error was 0.18 eV (20% of the mean size) in rev-vdW-DF2, 0.33 (37%) in r²SCAN+rVV10, 0.18 (21%) in optB88-vdW and 0.27 (30%) in RPBE. These are too few for a pass.", "A lower arrangement may exist. A fragment that is no step's reactant has seldom had such a start.", "Of 161 random states and tops on covered faces, a search twice as long from another seed found one lower by over 0.1 eV for 29 (18%), by 1.12 eV at most, and only a higher one for 25. It found one for 1 of the 2 that had none.", "In 14 random cases with no spin in the narrower cells, VASP's r²SCAN+rVV10 gave the saddles' heights over their two ends within 0.008 eV of this program's on average (1.0% of their mean size), and 0.04 eV at worst."], "outcome": "The top is a saddle that was converged on DFT's forces, with a negative curvature along its mode. DFT relaxations from its two sides gave the structures before and after it. Those could stop at 0.05 eV/Å, so either may be a shelf and no true minimum.", "top_above_the_reactants_eV": {"covered": {"rev-vdW-DF2": 0.01, "r²SCAN+rVV10": 0.02, "optB88-vdW": 0.02, "RPBE": 0.02, "range": "0.01 eV, of values near zero (0.01 eV without RPBE)"}, "clean": {"rev-vdW-DF2": 0.0, "r²SCAN+rVV10": 0.0, "optB88-vdW": 0.0, "RPBE": 0.0}}, "top_above_the_free_molecule_eV": {"covered": {"rev-vdW-DF2": -1.95, "r²SCAN+rVV10": -2.27, "optB88-vdW": -1.68, "RPBE": -1.2, "range": "1.07 eV, 60% of their mean size (0.59 eV without RPBE)", "signs": "agree"}, "clean": {"rev-vdW-DF2": -2.45, "r²SCAN+rVV10": -2.78, "optB88-vdW": -2.26, "RPBE": -1.83}}, "top_above_the_products_eV": {"covered": {"rev-vdW-DF2": -0.19, "r²SCAN+rVV10": -0.27, "optB88-vdW": -0.22, "RPBE": -0.21, "range": "0.08 eV, 36% of their mean size (0.08 eV without RPBE)"}, "clean": {"rev-vdW-DF2": 0.37, "r²SCAN+rVV10": 0.4, "optB88-vdW": 0.36, "RPBE": 0.36}}, "reaction_energy_eV": {"covered": {"rev-vdW-DF2": 0.21, "r²SCAN+rVV10": 0.29, "optB88-vdW": 0.24, "RPBE": 0.24, "range": "0.08 eV, 33% of their mean size (0.08 eV without RPBE)", "signs": "agree"}, "clean": {"rev-vdW-DF2": -0.37, "r²SCAN+rVV10": -0.39, "optB88-vdW": -0.36, "RPBE": -0.36}}, "rise_of_the_top_from_the_clean_face_eV": {"rev-vdW-DF2": 0.5, "r²SCAN+rVV10": 0.51, "optB88-vdW": 0.58, "RPBE": 0.63, "range": "0.13 eV, 23% of their mean size (0.08 eV without RPBE)", "signs": "agree"}, "entrance": "PET-MAD pressed the molecule through the layer onto the slab and lifted it off in several ways, and DFT relaxed only the highest point of the lowest one or two, with the height of its centre held and springs that keep its bonds from stretching far, which can raise it. A point whose layer then moved by over 0.8 Å is passed over, so the easiest way in may be lower. It lay 3.0 Å from the slab, and at -0.24 eV against the free molecule in rev-vdW-DF2. So no clear barrier over the gas was seen, but the potential may hide one further in.", "rates": {"about": "By transition-state theory, at kT/h over the highest in free energy of the top and the two sides, with no tunnelling, diffusion or count of equivalent paths. Where two fragments meet, a constant is per site, and is to be multiplied by both coverages. The adsorbate's atoms vibrate harmonically on a rigid slab, with imaginary modes and those under 50 cm⁻¹ raised to that, which understates the entropy of what is loosely bound. They leave out the layer's own vibrations and the entropy of its arrangements.", "°C": [200, 300, 400], "forward": {"rev-vdW-DF2_zero_point_change_to_the_top_eV": -0.03, "rev-vdW-DF2_prefactor_over_the_top_at_300_°C_per_s": "5.9e+12", "log10_rate_constant_per_s": {"rev-vdW-DF2": [10.8, 11.2, 11.5], "r²SCAN+rVV10": [9.9, 10.5, 10.9], "optB88-vdW": [10.4, 10.9, 11.3], "RPBE": [10.4, 10.9, 11.3], "range": [0.9, 0.7, 0.6], "range_without_RPBE": [0.9, 0.7, 0.6]}}, "backward": "In every method its free energy only falls, so it's at the theory's ceiling of kT/h, about 1e13 per s.", "from_the_gas": {"about": "Of an ideal gas that is trapped at every collision, and then either leaves or takes this step, on 15 sites a nm². It assumes a free way to where the path begins, which may be a ready hole in the layer, so the real chance may be orders of magnitude lower.", "collisions_per_site_and_s_at_10_Pa": [14000.0, 13000.0, 12000.0], "log10_chance_per_collision_if_the_way_in_is_free": {"rev-vdW-DF2": [0.0, 0.0, 0.0], "r²SCAN+rVV10": [0.0, 0.0, 0.0], "optB88-vdW": [0.0, 0.0, 0.0], "RPBE": [0.0, 0.0, 0.0], "range": [0.0, 0.0, 0.0], "range_without_RPBE": [0.0, 0.0, 0.0]}}}, "in_rev-vdW-DF2": {"apart": {"SiH4*": "Si to 3 Mo; H to 1 Mo (×3)", "H*": "H to 3 Mo", "SiH3*": "Si to 3 Mo; H to 1 Mo (×2)"}, "along_the_path": {"before": {"eV_against_the_top_on_the_structures_mesh": -0.01, "parting_Si1–H4_Å": 1.75, "bonded": "Si to 3 Mo; H to 1 Mo (×3)"}, "top": {"eV_against_the_top_on_the_structures_mesh": 0.0, "parting_Si1–H4_Å": 1.92, "bonded": "Si to 3 Mo; H to 1 Mo (×3)"}, "after": {"eV_against_the_top_on_the_structures_mesh": -0.03, "parting_Si1–H4_Å": 2.3, "bonded": "Si to 4 Mo; H to 1 Mo (×2); H to 2 Mo"}}, "at_the_top": {"bonds_to_the_slab_Å": {"Si1–Mo(s)": [2.5, 2.55, 2.62], "H2–Mo(s)": [1.86], "H4–Mo(s)": [1.8], "H5–Mo(s)": [1.87]}, "own_bonds_Å": {"Si1–H2": 1.7, "Si1–H3": 1.49, "Si1–H5": 1.7}, "bader_charge_e": -0.61, "bader_charges_e": {"Si1": 1.4, "H2": -0.53, "H3": -0.59, "H4": -0.37, "H5": -0.52}, "work_function_eV": {"the_layer_alone": 5.43, "with_it": 5.49}, "wavenumbers_cm-1": "254i 189 223 338 406 532 575 640 683 1102 1163 1399 1466 1603 2170", "to_the_nearest_spectators_Å": ["H4–O(l) 3.00", "H4–O(l) 3.33", "H2–O(l) 3.45"], "structure_Å": "Si1 0.00 0.00 1.67; H2 1.19 1.21 1.60; H3 0.05 -0.17 3.15; H4 -1.29 -1.41 1.42; H5 -1.34 1.04 1.63; Mo(s) -0.54 -1.56 -0.21; Mo(s) -1.45 1.07 -0.24; Mo(s) 1.31 1.07 -0.24; O(l) -3.62 -3.26 1.04; O(l) -4.52 -0.71 1.01; O(l) 1.89 4.54 1.03"}}, "notes": ["The clean face's top is no saddle.", "Where a top lies below the reactants or the products, the barrier is only the rise to the higher of those."], "doubts": ["Some of these results are doubtful; see the notes after them."], "notes_on_the_results": {"doubts": ["In rev-vdW-DF2 2 of 6 starts of SiH4* didn't stay as they were. The lowest of those became SiH3* + H*, 0.55 eV above the given state, which may be short-lived.", "On PET-MAD 23 of 56 starts of SiH4* broke up, so it may split where it reaches the slab, as most of those starts put it in a ready hole in the layer. Its state is only the lowest that stayed whole.", "In rev-vdW-DF2 1 of 2 starts of SiH4* on the clean face didn't stay as they were. The lowest of those became SiH3* + H*, 0.32 eV below the given state, which may be short-lived.", "On PET-MAD 29 of 32 starts of SiH4* on the clean face broke up, so it may split as it lands. Its state is only the lowest that stayed whole.", "In rev-vdW-DF2 1 of 5 starts of SiH3* didn't stay as they were. The lowest of those became SiH2* + H*, 0.15 eV above the given state, which may be short-lived."]}, "run_times": ["a search for a fragment's layers with the learned potential PET-MAD (89 atoms): 1,288 s on 16 vCPUs (AMD EPYC).", "anneals by molecular dynamics, and relaxations with a learned potential, and not DFT (73 atoms): 126 s on one shared H100.", "relaxations with a learned potential, and not DFT (73 atoms): 1 s on one shared H100.", "rev-vdW-DF2 relaxation of a slab in our DFT code, 5 runs (73 atoms): 36 to 61 s each on 16 vCPUs (AMD EPYC).", "rev-vdW-DF2 single point on a slab in our DFT code, with a search for lower electronic states, 3 runs (73 to 78 atoms): 18 to 451 s each on 16 vCPUs (AMD EPYC).", "a search for a fragment's poses with the learned potential PET-MAD (69 atoms): 153 s on 16 vCPUs (AMD EPYC).", "a search for a step's saddles with the learned potential PET-MAD, 2 runs (69 to 78 atoms): 263 to 447 s each on 16 vCPUs (AMD EPYC).", "a search for a fragment's poses among spectators with the learned potential PET-MAD (78 atoms): 307 s on 16 vCPUs (AMD EPYC).", "rev-vdW-DF2 search for a saddle and its ends in our DFT code, with the learned potential PET-MAD choosing the steps (78 atoms): 415 s on 16 vCPUs (AMD EPYC).", "r²SCAN+rVV10 single point on a slab in our DFT code, with a search for lower electronic states, 2 runs (73 to 78 atoms): 95 to 156 s each on 16 vCPUs (AMD EPYC).", "optB88-vdW single point on a slab in our DFT code, with a search for lower electronic states, 2 runs (73 to 78 atoms): 36 s each on 16 vCPUs (AMD EPYC).", "RPBE single point on a slab in our DFT code, with a search for lower electronic states, 2 runs (73 to 78 atoms): 32 to 34 s each on 16 vCPUs (AMD EPYC).", "rev-vdW-DF2 force constants of an adsorbate by finite differences in our DFT code (78 atoms): 406 s on 16 vCPUs (AMD EPYC)."]}